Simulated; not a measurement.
{"subject": "InGaZnO₄ with Ce on 25% of the Ga sites (3.1×10²¹ cm⁻³)", "series": ["Dopants on 25% of the Ga sites of InGaZnO₄ (3.1×10²¹ cm⁻³)", "Ce on Ga in InGaZnO₄"], "host": {"name": "InGaZnO₄", "space_group": "R3m", "conventional_vectors_ang": {"a": [-1.655, 2.867, 0.0], "b": [3.311, 0.0, 0.0], "c": [0.0, 0.0, -25.765]}, "about": "Its lattice was relaxed beforehand in our DFT code, with r²SCAN. It's a crystal with its Ga and Zn in separate layers. Real IGZO has those mixed, and in transistors is mostly amorphous.", "conduction_edge_at": "Γ", "valence_edge_at": "0.33 of the way from Γ to Z"}, "cell": {"about": "One neutral dopant in a periodic cell with the undoped lattice, so the dopants form an ordered array, all of them substitutional, with no pairs, clusters or compensating defects. It doesn't show whether so much can be dissolved, or how much of it would be active in a real sample. In particular, one neutral dopant can't form a negative DX centre by taking another's electron.", "formula": "Zn4In4Ga3O16Ce", "nearest_dopants_apart_ang": 6.6, "vectors_ang": [[-3.311, 5.734, 0.0], [6.621, 0.0, 0.0], [0.0, -3.823, -8.588]]}, "structure": {"method": "r²SCAN in VASP 6.6.1 (our patched build), on a k-mesh of 4×4×4, shifted off Γ, with our own optimiser. PBEsol first relaxed 6 starts with no symmetry in a cell of 63 atoms: the dopant on its site, with its neighbours moved out or in, with a bond broken in either of two ways, and shaken. r²SCAN then relaxed the lowest few there, each with the symmetry that it nearly had, and the best once more with no symmetry and a bond stretched. The lowest, and up to three others that might be lower at this concentration, were then relaxed in this cell. A form with less symmetry is taken only if it's lower by about 0.03 eV. In r²SCAN, a dopant whose valence differs from the replaced atom's began with a moment, and unless one is given lost it, or was lower without it. A hybrid's own relaxation, which wasn't run, might trap a carrier that this leaves free.", "site": "Ga site, beside 5 O", "point_group": "3m", "keeps_the_site's_symmetry": true, "dopant's_move_ang": 0.14, "bonds_ang": ["O 2.134", "O 2.134", "O 2.134", "O 2.216", "O 2.223"], "moment_bohr_magnetons": 0.85, "the_replaced_atom's_bonds_ang": ["O 1.911", "O 1.911", "O 1.911", "O 1.954", "O 1.971"], "atoms_near_the_dopant_ang": ["Ce 0.000 0.000 0.000", "O -1.845 1.065 0.131", "O 1.845 1.065 0.131", "O 0.000 -2.130 0.131", "O 0.000 0.000 2.215", "O 0.000 0.000 -2.223", "Zn -1.729 0.998 -2.469", "Zn 1.729 0.998 -2.469", "Zn 0.000 -1.996 -2.469"]}, "lattice_strain": {"method": "r²SCAN in VASP 6.6.1 (our patched build): the doped cell's stress, less the undoped cell's and corrected for the plane waves' cutoff and the forces left on its atoms, over the host's stiffness. This is the strain that would free the cell, to first order, averaged over the dopant's orientations. It includes the free carriers' own effect. The bands below are at the undoped lattice, and the gap's further change is the undoped host's under this strain, in r²SCAN.", "known_error": "Against measured lattices, for 17 dopants in Si, Ge, diamond, GaAs, GaSb and two oxides, the median error in the strain over the dopants' density was 0.25 Å³, or 9%, with every sign right, which passed our check. In those oxides, Nb's in SrTiO₃ was 1% too large, and Sn's in In₂O₃ 37% too small. It has no layered host. ", "mean_linear_strain_percent": 1.911, "by_axis_percent": {"across c": 2.202, "along c": 1.328}, "linear_strain_over_the_dopants'_density_ang3": 6.23, "gap's_further_change_eV": -0.206}, "bands": {"method": "Each method is a self-consistent run in VASP 6.6.1 (our patched build) on the structure above, with a Gaussian smearing of 0.08 eV and no spin–orbit coupling. Our own script unfolds its orbitals by projecting them on the host's Bloch states. A doped cell's band edge is where most of the weight of the host's edge state has gone, so the dopant's own states may lie in the gap beyond it. Where the dopant splits degenerate states, an edge or valley is the mean of those that fold onto one k-point of the cell. Changes are from the same cell with no dopant, and an edge's own shift is against the mean potential at the cores of the host's atoms beyond the dopant's neighbours. A share on an atom is that of the weight within all the atoms' spheres. Carriers count as free where over half of their orbital (or 35%, if that gives a whole number of them) lies on the host's few states nearest the edge, or nearly all on its nearest dozen, and the edge itself holds some. Two filled orbitals that share one such state evenly count as one. The plane waves reach 430 eV, with the PAW files Ce_GW, Ga_d_GW, In_d_GW, O_GW and Zn_GW. The undoped host's Fermi surface for that many carriers comes from fine k-meshes of its primitive cell, in the same method, at 0 K, and gives the rigid bands' values. The unfolded band's shift and slope at 2 pairs of k-points then give the values with the dopant, and those with the same carriers in a uniform background in its place. Those points lie away from the array's Bragg planes, on HSE06's surface for the nearest of 0.5, 1, 2 or 3 carriers in the cell. An ordered array also slows an orbital just by mixing in the host's states that it folds nearby, as a random alloy wouldn't. So the slope is divided by that which the same mixture of up to 14 of the nearest would have in the rigid bands. The Fermi level and the edges keep the array's repulsion between those states, except among nearly level ones, whose mean is taken. The optical mass is ne²/ε₀ωp², with ωp unscreened, so a measured plasma edge lies lower by about √ε∞. It has no enhancement by phonons. None of these functionals has the carriers' dynamical screening, which narrows a real doped crystal's gap, and only the hybrid has part of their exchange. The absorption edge is the lowest vertical transition that the carriers don't block, whether or not it's allowed, with no excitons or band tails. The band that holds no carriers is taken to shift as its edge does. Levels are from the doped cell's valence edge, and their ranges are over the k-points that were run. The dopant's own are the states with over a quarter of their weight on it, within the energies that were looked at. For these levels, an edge that isn't well defined is taken as the undoped cell's, aligned by the potential at the cores, or, in a cell with no free carriers or partly filled band, as its lowest empty level, if that is higher.", "known_error": "The masses missed our check against measured plasma energies: for 10 pairs of host and dopant, HSE06's median error was 32%, and the meta-GGAs' 19 to 34%. In HSE06, Mo in In₂O₃ got no mass, and counts as a miss. P in Ge was within 1%, Sn in In₂O₃ about 10% too light, C in GaAs 45% too heavy, and Nb in SrTiO₃ 65% too light. Two labs' masses for Al in ZnO themselves differ by a factor of 1.8. The rise of the absorption edge, or of the Fermi level over the valence edge, missed our check: for 10 donors in oxides and GaN, HSE06's was always above the measured one, by a median of 0.24 eV, or 82%, and the meta-GGAs' by 0.23 to 0.29 eV. It had the right order in 39 of the 41 pairs of one lab's samples that differ by over 0.05 eV. The gap's narrowing by carriers missed our check: for Si in β-Ga₂O₃ and Zn in GaAs, HSE06 gave only about 12% of that inferred from measurements, and the meta-GGAs about 5%. Which of a dopant's carriers are bound, and its own levels, weren't checked against measurements, and one dopant in a cell can't be a mixture of charge states. Mo on 6.25% of In₂O₃'s In sites has no free electrons here in HSE06, though measured Mo-doped films have 2 to 5×10²⁰ cm⁻³. In our tests on F in ZnO and Al in Si, a cutoff of 620 eV with finer grids moved the meta-GGAs' change of gap, Fermi level and mass by at most 1%. For Al in 54 atoms of Si, a finer k-mesh moved HSE06's by 3%, 1% and under 1%. The array's shape matters. For 147 dopants in two shapes of cell, scaled to one concentration, r²SCAN's change of gap differed by a median of 0.012 eV (28% of it), and for one in ten by over 0.04 eV, or more than its own size. Between two shapes of cell, for 120 donors and acceptors in r²SCAN, the dopant's effect on the Fermi level differed by a median of 0.006 eV (2% of its depth), and for one in ten by over 0.04 eV (9%). Its effect on the mass differed by under 4% of the mass for nine in ten. ", "HSE06, a screened hybrid": {"k_mesh": "3×3×3, through Γ", "spin": "It was started with a moment, and the array's moments are all parallel. An edge's level is the two spins' mean.", "outcome": "It gives no free carriers.", "moment_bohr_magnetons": {"cell": 0.99, "in_the_dopant's_sphere": 0.74, "in_its_neighbours'": -0.04}, "undoped_gap_eV": 2.996, "conduction_edge": {"note": "It isn't well defined, since the dopant spreads its weight over levels that lie well apart.", "split_in_the_majority_spin_between": [{"shift_eV": -0.573, "weight_percent": 40}, {"shift_eV": 0.82, "weight_percent": 45}]}, "valence_edge": {"shift_eV": 0.002, "weight_kept_percent": 86, "on_the_dopant_percent": 0.6, "minority_spin_over_majority_eV": 0.007}, "gap_between_the_cell's_filled_and_empty_bands_at_the_k_points_run_eV": 0.166, "conduction_band_at_the_level_that_one_electron_for_each_dopant_would_reach": {"slope_over_the_undoped_band's": 0.99, "at_each_pair_of_k_points": [0.99, 0.99], "with_only_the_seven_nearest_put_down_to_the_array": 0.97, "with_the_array's_own_slowing": 0.83, "weight_kept_percent": 75, "on_the_dopant_percent": 8.1, "mostly_in_its_shell": "f", "on_the_replaced_atom_when_undoped_percent": 4.3}, "impurity_bands_in_the_gap": [{"spin": "majority", "mean_eV": 2.9, "range_eV": [2.42, 3.03], "filled_percent": 99, "on_the_dopant_percent": 88, "on_its_neighbours_percent": 1, "can_hold_electrons": 1}], "dopant's_own_levels": [{"shell": "f", "lies": "in the gap", "spin": "majority", "mean_eV": 2.91, "range_eV": [2.42, 3.03], "filled_percent": 99, "on_the_dopant_percent": 89}], "energies_looked_at_eV": [-1.1, 6.7]}, "r²SCAN, a meta-GGA": {"k_mesh": "6×6×6, shifted off Γ", "spin": "It was started with a moment, and the array's moments are all parallel. An edge's level is the two spins' mean.", "outcome": "The dopant mixes so strongly with the host's conduction band that its electrons are neither clearly free nor clearly bound, so they are given no number, Fermi level or mass.", "moment_bohr_magnetons": {"cell": 0.79, "in_the_dopant's_sphere": 0.57, "in_its_neighbours'": -0.04}, "undoped_gap_eV": 1.748, "conduction_edge": {"note": "It isn't well defined, since the dopant spreads its weight over levels that lie well apart.", "split_in_the_majority_spin_between": [{"shift_eV": -0.016, "weight_percent": 64}, {"shift_eV": 1.212, "weight_percent": 20}]}, "valence_edge": {"shift_eV": -0.037, "weight_kept_percent": 88, "on_the_dopant_percent": 0.5, "minority_spin_over_majority_eV": 0.005}, "dopant's_own_levels": [{"shell": "f", "lies": "in the conduction band", "spin": "majority", "mean_eV": 2.61, "range_eV": [2.08, 2.75], "filled_percent": 88, "on_the_dopant_percent": 84}, {"shell": "f", "lies": "in the conduction band", "spin": "majority", "mean_eV": 3.65, "range_eV": [3.0, 4.33], "filled_percent": 0, "on_the_dopant_percent": 92}, {"shell": "f", "lies": "in the conduction band", "spin": "minority", "mean_eV": 3.87, "range_eV": [3.55, 3.95], "filled_percent": 0, "on_the_dopant_percent": 76}, {"shell": "f", "lies": "in the conduction band", "spin": "minority", "mean_eV": 4.15, "range_eV": [3.83, 4.7], "filled_percent": 0, "on_the_dopant_percent": 91}, {"shell": "f", "lies": "in the conduction band", "spin": "majority", "mean_eV": 4.8, "range_eV": [4.77, 4.87], "filled_percent": 0, "on_the_dopant_percent": 97}], "energies_looked_at_eV": [-1.1, 5.3]}, "TASK, a meta-GGA made for band gaps": {"k_mesh": "6×6×6, shifted off Γ", "spin": "It was started with a moment, and the array's moments are all parallel. An edge's level is the two spins' mean.", "outcome": "States that aren't host-like lie at the Fermi level and pin it, so each dopant gives about 0.14 free electrons to the host's conduction band, or 4.3×10²⁰ cm⁻³. That is our estimate of what the band holds once it has one Fermi level with those states, whose own levels are held fixed. The run's coarse k-mesh counts 0.08. It's more sensitive still to the dopant's bonds, which are r²SCAN's in every method. ", "moment_bohr_magnetons": {"cell": 0.88, "in_the_dopant's_sphere": 0.65, "in_its_neighbours'": -0.07}, "undoped_gap_eV": 2.669, "gap_change_eV": 0.029, "conduction_edge": {"shift_eV": -0.013, "weight_kept_percent": 58, "on_the_dopant_percent": 20.0, "split_in_the_majority_spin_between": [{"shift_eV": -0.211, "weight_percent": 58}, {"shift_eV": 1.019, "weight_percent": 27}], "minority_spin_over_majority_eV": 0.397}, "valence_edge": {"shift_eV": -0.041, "weight_kept_percent": 88, "on_the_dopant_percent": 0.4, "minority_spin_over_majority_eV": 0.001}, "free_electrons": {"with_the_dopant": {"fermi_level_above_the_conduction_edge_eV": 0.637, "fermi_level_above_the_valence_edge_eV": 3.334, "absorption_edge's_rise_eV": 0.666}, "undoped_with_rigid_bands": {"fermi_level_above_the_conduction_edge_eV": 0.662, "absorption_edge's_rise_eV": 0.664, "optical_mass_in_electron_masses": 0.36, "optical_mass_by_axis": {"across c": 0.358, "along c": 0.366}, "unscreened_plasma_energy_eV": 1.28, "states_at_the_fermi_level_per_eV_cm3": 1.1e+21}}, "dopant's_own_levels": [{"shell": "f", "lies": "in the conduction band", "spin": "majority", "mean_eV": 3.22, "range_eV": [2.53, 3.37], "filled_percent": 93, "on_the_dopant_percent": 85}, {"shell": "f", "lies": "in the conduction band", "spin": "majority", "mean_eV": 4.26, "range_eV": [3.74, 5.07], "filled_percent": 0, "on_the_dopant_percent": 93}, {"shell": "f", "lies": "in the conduction band", "spin": "minority", "mean_eV": 4.5, "range_eV": [4.11, 4.56], "filled_percent": 0, "on_the_dopant_percent": 86}, {"shell": "f", "lies": "in the conduction band", "spin": "minority", "mean_eV": 4.79, "range_eV": [4.4, 5.49], "filled_percent": 0, "on_the_dopant_percent": 92}, {"shell": "f", "lies": "in the conduction band", "spin": "minority", "mean_eV": 6.08, "range_eV": [5.83, 6.7], "filled_percent": 0, "on_the_dopant_percent": 47}], "energies_looked_at_eV": [-1.2, 6.2], "notes": ["We couldn't follow the unfolded band at the sampled k-points, where the dopant mixes strongly with it or another band crosses it, so it's given no mass, and its Fermi level takes the host's band as rigid beyond the edge."]}, "LAK, a meta-GGA made for gaps and bonding": {"k_mesh": "6×6×6, shifted off Γ", "spin": "It was started with a moment, and the array's moments are all parallel. An edge's level is the two spins' mean.", "outcome": "States that aren't host-like lie at the Fermi level and pin it, so each dopant gives about 0.13 free electrons to the host's conduction band, or 4.0×10²⁰ cm⁻³. That is our estimate of what the band holds once it has one Fermi level with those states, whose own levels are held fixed. The run's coarse k-mesh counts 0.10. It's more sensitive still to the dopant's bonds, which are r²SCAN's in every method. ", "moment_bohr_magnetons": {"cell": 0.84, "in_the_dopant's_sphere": 0.69, "in_its_neighbours'": -0.04}, "undoped_gap_eV": 1.981, "gap_change_eV": 0.124, "conduction_edge": {"shift_eV": 0.089, "weight_kept_percent": 59, "on_the_dopant_percent": 18.0, "split_in_the_majority_spin_between": [{"shift_eV": -0.031, "weight_percent": 59}, {"shift_eV": 1.077, "weight_percent": 26}], "minority_spin_over_majority_eV": 0.24}, "valence_edge": {"shift_eV": -0.035, "weight_kept_percent": 88, "on_the_dopant_percent": 0.4, "minority_spin_over_majority_eV": 0.005}, "free_electrons": {"with_the_dopant": {"fermi_level_above_the_conduction_edge_eV": 0.669, "fermi_level_above_the_valence_edge_eV": 2.774, "absorption_edge's_rise_eV": 0.792}, "undoped_with_rigid_bands": {"fermi_level_above_the_conduction_edge_eV": 0.68, "absorption_edge's_rise_eV": 0.682, "optical_mass_in_electron_masses": 0.344, "optical_mass_by_axis": {"across c": 0.343, "along c": 0.345}, "unscreened_plasma_energy_eV": 1.26, "states_at_the_fermi_level_per_eV_cm3": 1e+21}}, "dopant's_own_levels": [{"shell": "f", "lies": "in the conduction band", "spin": "majority", "mean_eV": 2.68, "range_eV": [2.02, 2.8], "filled_percent": 91, "on_the_dopant_percent": 86}, {"shell": "f", "lies": "in the conduction band", "spin": "majority", "mean_eV": 4.05, "range_eV": [3.1, 4.71], "filled_percent": 0, "on_the_dopant_percent": 92}, {"shell": "f", "lies": "in the conduction band", "spin": "minority", "mean_eV": 4.29, "range_eV": [4.05, 4.42], "filled_percent": 0, "on_the_dopant_percent": 62}, {"shell": "f", "lies": "in the conduction band", "spin": "minority", "mean_eV": 4.83, "range_eV": [4.26, 7.6], "filled_percent": 0, "on_the_dopant_percent": 86}, {"shell": "f", "lies": "in the conduction band", "spin": "majority", "mean_eV": 5.58, "range_eV": [5.52, 5.66], "filled_percent": 0, "on_the_dopant_percent": 94}], "energies_looked_at_eV": [-1.1, 5.6], "notes": ["We couldn't follow the unfolded band at the sampled k-points, where the dopant mixes strongly with it or another band crosses it, so it's given no mass, and its Fermi level takes the host's band as rigid beyond the edge."]}, "agreement": "The methods that give one disagree on the number of free carriers. At the undoped lattice the gap widens in TASK and LAK."}, "run_times": ["PBEsol relaxation of a doped cell in VASP, 6 runs (63 atoms): 652 to 2,122 s each on 8 vCPUs (AMD EPYC, Intel Xeon).", "r²SCAN relaxation of a doped cell in VASP, 8 runs (63 atoms): 1,815 to 7,885 s each on 32 vCPUs (AMD EPYC, Intel Xeon).", "r²SCAN relaxation of a doped cell in VASP (28 atoms): 1,658 s on 16 vCPUs (AMD EPYC).", "r²SCAN stress of the doped cell in VASP (28 atoms): 2,132 s on 16 vCPUs (AMD EPYC).", "r²SCAN stress of the undoped cell in VASP (28 atoms): 1,023 s on 16 vCPUs (AMD EPYC).", "r²SCAN bands of the doped cell in VASP (28 atoms): 1,131 s on 16 vCPUs (AMD EPYC).", "r²SCAN bands of the undoped cell in VASP (28 atoms): 723 s on 16 vCPUs (AMD EPYC).", "TASK bands of the doped cell in VASP (28 atoms): 1,733 s on 16 vCPUs (AMD EPYC).", "TASK bands of the undoped cell in VASP (28 atoms): 800 s on 16 vCPUs (Intel Xeon).", "LAK bands of the doped cell in VASP (28 atoms): 1,744 s on 16 vCPUs (AMD EPYC).", "LAK bands of the undoped cell in VASP (28 atoms): 643 s on 16 vCPUs (AMD EPYC).", "HSE06 bands of the doped cell in VASP (28 atoms): 9,905 s on 32 vCPUs (AMD EPYC).", "HSE06 bands of the undoped cell in VASP (28 atoms): 2,366 s on 32 vCPUs (AMD EPYC)."]}